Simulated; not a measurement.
{"material": "amorphous Sc₀.₇Zr₀.₃O₁.₆₅ on GaN", "family": "amorphous insulators on GaN and silicon carbide", "design": {"channel": "GaN", "host": "Sc", "guest": "Zr", "share": 0.3, "nitrogen": 0}, "what": "one periodic stack of amorphous Sc₀.₇Zr₀.₃O₁.₆₅ and GaN(0001), with two interfaces", "formula": "Ga120Sc28Zr12H18N120O75", "method": "Quenched from the melt with the learned potential PET-MAD, and partly relaxed in r²SCAN with the channel's inner planes held. The barriers use this stack's line-up, HSE06 edges for the channel, and dielectric-dependent PBE0 edges for the vibrating glass. The channel is two mirrored halves, whose backs are capped with hydrogen and face each other across a gap.", "check_against_measurements": {"summary": "Barriers for holes were compared with 18 photoemission values from three groups, mostly of simple oxides on GaN. A change of insulator within one group's values was 0.63 eV off, against 1.03 eV for predicting no change, but among the metal oxides alone it was hardly better than predicting no change. Barriers for electrons failed the same check (1.6 eV off, no better than no change), and oxynitrides, the interface's own dipole and the other properties are unchecked.", "properties": {"barrier for holes": {"bar": "missed, with an error in a change of 0.63 eV, where 0.5 was allowed and predicting no change gives 1.03", "least_change_taken_as_resolved": "0.65 eV"}}, "failed": {"barrier for electrons": "an error in a change of 1.63 eV, against a bar of 0.50 and 1.60 for predicting no change"}}, "known_limit": "Against 12 measured cases on GaN and SiC, ten of this method's conduction edges were within about 0.8 eV, as often high as low. MgO's was about 3 eV too low, and that of an oxide of Al and Ti 1.5 eV too high. So a change in the barrier for electrons between insulators was no better than predicting none.", "caveats": ["By our own rule, a cell is partly crystallised if its cations' strongest Bragg peak is over half a perfect crystal's. Glassy ones have 0.15 to 0.4 of it, and some lie between.", "The hybrid's gaps of these glasses can miss those of real films by about 2 eV either way. Silica's is 9.9 eV against a measured 8.9 (Afanas'ev and Stesmans, 2000), and MgO's barriers on GaN are 2.3 eV for holes and 0.1 for electrons, against a measured 1.2 and 2.8 (Supardan and colleagues, 2019)."], "quench_ps": 13.8, "partly_crystallised": false, "strongest_bragg_peak_of_the_cations": 0.364, "barriers_ev": {"electrons": 1.271, "holes": 1.397}, "r2scan_gap_at_one_k_point_ev": 2.403, "largest_force_left_ev_angstrom": 0.075, "structure_from_learned_potential": {"lattice_angstrom": [[9.567, 5.524, 0.0], [-9.567, 5.524, 0.0], [0.0, 0.0, 44.29]], "sites_fractional": [["Ga", 0.0006, 0.5013, 0.6338], ["Ga", 0.1678, 0.8357, 0.6337], ["Ga", 0.0011, 0.0017, 0.6328], ["Ga", 0.1655, 0.334, 0.6342], ["Ga", 0.335, 0.6666, 0.6338], ["Ga", 0.3343, 0.1653, 0.6339], ["Ga", 0.4997, 0.4975, 0.6342], ["Ga", 0.6656, 0.8336, 0.6331], ["Ga", 0.5005, 0.9995, 0.6324], ["Ga", 0.6654, 0.3345, 0.6337], ["Ga", 0.836, 0.6709, 0.6326], ["Ga", 0.8323, 0.1649, 0.6333], ["N", 0.168, 0.6675, 0.6199], ["N", 0.3343, 0.9999, 0.6184], ["N", 0.1684, 0.169, 0.6196], ["N", 0.3329, 0.4984, 0.6195], ["N", 0.4986, 0.8317, 0.6184], ["N", 0.4995, 0.3332, 0.6188], ["N", 0.6661, 0.666, 0.6196], ["N", 0.8329, 0.9987, 0.6187], ["N", 0.6678, 0.1688, 0.6194], ["N", 0.8346, 0.5015, 0.6193], ["N", 0.002, 0.8364, 0.6184], ["N", 0.9982, 0.3335, 0.6194], ["Ga", 0.1671, 0.667, 0.5753], ["Ga", 0.3332, 0.0001, 0.5748], ["Ga", 0.1672, 0.1673, 0.5752], ["Ga", 0.3334, 0.4996, 0.5753], ["Ga", 0.4996, 0.8328, 0.5747], ["Ga", 0.4999, 0.3333, 0.575], ["Ga", 0.6664, 0.6663, 0.5752], ["Ga", 0.8332, 0.9995, 0.5748], ["Ga", 0.6668, 0.1671, 0.5751], ["Ga", 0.8337, 0.5, 0.5751], ["Ga", 0.0005, 0.8338, 0.5747], ["Ga", 0.9998, 0.3333, 0.5751], ["N", 0.0, 0.5, 0.5604], ["N", 0.1667, 0.8333, 0.5604], ["N", 0.0, 0.0, 0.5604], ["N", 0.1667, 0.3333, 0.5604], ["N", 0.3333, 0.6667, 0.5604], ["N", 0.3333, 0.1667, 0.5604], ["N", 0.5, 0.5, 0.5604], ["N", 0.6667, 0.8333, 0.5604], ["N", 0.5, 0.0, 0.5604], ["N", 0.6667, 0.3333, 0.5604], ["N", 0.8333, 0.6667, 0.5604], ["N", 0.8333, 0.1667, 0.5604], ["Ga", 0.0, 0.5, 0.5162], ["Ga", 0.1667, 0.8333, 0.5162], ["Ga", 0.0, 0.0, 0.5162], ["Ga", 0.1667, 0.3333, 0.5162], ["Ga", 0.3333, 0.6667, 0.5162], ["Ga", 0.3333, 0.1667, 0.5162], ["Ga", 0.5, 0.5, 0.5162], ["Ga", 0.6667, 0.8333, 0.5162], ["Ga", 0.5, 0.0, 0.5162], ["Ga", 0.6667, 0.3333, 0.5162], ["Ga", 0.8333, 0.6667, 0.5162], ["Ga", 0.8333, 0.1667, 0.5162], ["N", 0.1667, 0.6667, 0.5018], ["N", 0.3333, 1.0, 0.5018], ["N", 0.1667, 0.1667, 0.5018], ["N", 0.3333, 0.5, 0.5018], ["N", 0.5, 0.8333, 0.5018], ["N", 0.5, 0.3333, 0.5018], ["N", 0.6667, 0.6667, 0.5018], ["N", 0.8333, 1.0, 0.5018], ["N", 0.6667, 0.1667, 0.5018], ["N", 0.8333, 0.5, 0.5018], ["N", 0.0, 0.8333, 0.5018], ["N", 1.0, 0.3333, 0.5018], ["Ga", 0.1667, 0.6667, 0.4576], ["Ga", 0.3333, 1.0, 0.4576], ["Ga", 0.1667, 0.1667, 0.4576], ["Ga", 0.3333, 0.5, 0.4576], ["Ga", 0.5, 0.8333, 0.4576], ["Ga", 0.5, 0.3333, 0.4576], ["Ga", 0.6667, 0.6667, 0.4576], ["Ga", 0.8333, 1.0, 0.4576], ["Ga", 0.6667, 0.1667, 0.4576], ["Ga", 0.8333, 0.5, 0.4576], ["Ga", 0.0, 0.8333, 0.4576], ["Ga", 1.0, 0.3333, 0.4576], ["N", 0.0, 0.5, 0.4431], ["N", 0.1667, 0.8333, 0.4431], ["N", 0.0, 0.0, 0.4431], ["N", 0.1667, 0.3333, 0.4431], ["N", 0.3333, 0.6667, 0.4431], ["N", 0.3333, 0.1667, 0.4431], ["N", 0.5, 0.5, 0.4431], ["N", 0.6667, 0.8333, 0.4431], ["N", 0.5, 0.0, 0.4431], ["N", 0.6667, 0.3333, 0.4431], ["N", 0.8333, 0.6667, 0.4431], ["N", 0.8333, 0.1667, 0.4431], ["Ga", 0.0, 0.5, 0.3989], ["Ga", 0.1667, 0.8333, 0.3989], ["Ga", 0.0, 0.0, 0.3989], ["Ga", 0.1667, 0.3333, 0.3989], ["Ga", 0.3333, 0.6667, 0.3989], ["Ga", 0.3333, 0.1667, 0.3989], ["Ga", 0.5, 0.5, 0.3989], ["Ga", 0.6667, 0.8333, 0.3989], ["Ga", 0.5, 0.0, 0.3989], ["Ga", 0.6667, 0.3333, 0.3989], ["Ga", 0.8333, 0.6667, 0.3989], ["Ga", 0.8333, 0.1667, 0.3989], ["N", 0.1667, 0.6667, 0.3845], ["N", 0.3333, 1.0, 0.3845], ["N", 0.1667, 0.1667, 0.3845], ["N", 0.3333, 0.5, 0.3845], ["N", 0.5, 0.8333, 0.3845], ["N", 0.5, 0.3333, 0.3845], ["N", 0.6667, 0.6667, 0.3845], ["N", 0.8333, 1.0, 0.3845], ["N", 0.6667, 0.1667, 0.3845], ["N", 0.8333, 0.5, 0.3845], ["N", 0.0, 0.8333, 0.3845], ["N", 1.0, 0.3333, 0.3845], ["H", 0.3333, 1.0, 0.3615], ["H", 0.1667, 0.1667, 0.3615], ["H", 0.3333, 0.5, 0.3615], ["H", 0.5, 0.8333, 0.3615], ["H", 0.6667, 0.6667, 0.3615], ["H", 0.6667, 0.1667, 0.3615], ["H", 0.8333, 0.5, 0.3615], ["H", 0.0, 0.8333, 0.3615], ["H", 1.0, 0.3333, 0.3615], ["Ga", 0.0024, 0.4998, 0.0013], ["Ga", 0.1686, 0.8322, 0.9996], ["Ga", 0.0036, 0.9969, 0.9999], ["Ga", 0.1714, 0.3327, 0.0009], ["Ga", 0.3403, 0.669, 0.0021], ["Ga", 0.3372, 0.1627, 0.001], ["Ga", 0.5068, 0.5015, 0.9996], ["Ga", 0.6702, 0.8313, 0.9989], ["Ga", 0.5046, 0.9989, 0.9997], ["Ga", 0.6713, 0.333, 0.9987], ["Ga", 0.8369, 0.6667, 0.9986], ["Ga", 0.8355, 0.1659, 0.9997], ["N", 0.1705, 0.6672, 0.0147], ["N", 0.3371, 0.9969, 0.0147], ["N", 0.1695, 0.1648, 0.0143], ["N", 0.3392, 0.5, 0.0149], ["N", 0.507, 0.8351, 0.0148], ["N", 0.5044, 0.333, 0.0139], ["N", 0.6715, 0.6668, 0.0139], ["N", 0.8359, 0.9984, 0.014], ["N", 0.6689, 0.1663, 0.0144], ["N", 0.8355, 0.5008, 0.0142], ["N", 0.0014, 0.8301, 0.0146], ["N", 0.0033, 0.332, 0.0143], ["Ga", 0.1669, 0.667, 0.0587], ["Ga", 0.3339, 0.9992, 0.0586], ["Ga", 0.1669, 0.1662, 0.0586], ["Ga", 0.3346, 0.5, 0.0588], ["Ga", 0.5015, 0.8342, 0.0587], ["Ga", 0.5011, 0.3337, 0.0582], ["Ga", 0.6678, 0.6672, 0.0582], ["Ga", 0.8334, 0.9997, 0.0581], ["Ga", 0.6669, 0.1668, 0.0583], ["Ga", 0.833, 0.5003, 0.0583], ["Ga", 0.0, 0.8328, 0.0584], ["Ga", 0.0001, 0.3328, 0.0586], ["N", 0.0, 0.5, 0.0731], ["N", 0.1667, 0.8333, 0.0731], ["N", 0.0, 0.0, 0.0731], ["N", 0.1667, 0.3333, 0.0731], ["N", 0.3333, 0.6667, 0.0731], ["N", 0.3333, 0.1667, 0.0731], ["N", 0.5, 0.5, 0.0731], ["N", 0.6667, 0.8333, 0.0731], ["N", 0.5, 0.0, 0.0731], ["N", 0.6667, 0.3333, 0.0731], ["N", 0.8333, 0.6667, 0.0731], ["N", 0.8333, 0.1667, 0.0731], ["Ga", 0.0, 0.5, 0.1173], ["Ga", 0.1667, 0.8333, 0.1173], ["Ga", 0.0, 0.0, 0.1173], ["Ga", 0.1667, 0.3333, 0.1173], ["Ga", 0.3333, 0.6667, 0.1173], ["Ga", 0.3333, 0.1667, 0.1173], ["Ga", 0.5, 0.5, 0.1173], ["Ga", 0.6667, 0.8333, 0.1173], ["Ga", 0.5, 0.0, 0.1173], ["Ga", 0.6667, 0.3333, 0.1173], ["Ga", 0.8333, 0.6667, 0.1173], ["Ga", 0.8333, 0.1667, 0.1173], ["N", 0.1667, 0.6667, 0.1317], ["N", 0.3333, 1.0, 0.1317], ["N", 0.1667, 0.1667, 0.1317], ["N", 0.3333, 0.5, 0.1317], ["N", 0.5, 0.8333, 0.1317], ["N", 0.5, 0.3333, 0.1317], ["N", 0.6667, 0.6667, 0.1317], ["N", 0.8333, 1.0, 0.1317], ["N", 0.6667, 0.1667, 0.1317], ["N", 0.8333, 0.5, 0.1317], ["N", 0.0, 0.8333, 0.1317], ["N", 1.0, 0.3333, 0.1317], ["Ga", 0.1667, 0.6667, 0.1759], ["Ga", 0.3333, 1.0, 0.1759], ["Ga", 0.1667, 0.1667, 0.1759], ["Ga", 0.3333, 0.5, 0.1759], ["Ga", 0.5, 0.8333, 0.1759], ["Ga", 0.5, 0.3333, 0.1759], ["Ga", 0.6667, 0.6667, 0.1759], ["Ga", 0.8333, 1.0, 0.1759], ["Ga", 0.6667, 0.1667, 0.1759], ["Ga", 0.8333, 0.5, 0.1759], ["Ga", 0.0, 0.8333, 0.1759], ["Ga", 1.0, 0.3333, 0.1759], ["N", 0.0, 0.5, 0.1904], ["N", 0.1667, 0.8333, 0.1904], ["N", 0.0, 0.0, 0.1904], ["N", 0.1667, 0.3333, 0.1904], ["N", 0.3333, 0.6667, 0.1904], ["N", 0.3333, 0.1667, 0.1904], ["N", 0.5, 0.5, 0.1904], ["N", 0.6667, 0.8333, 0.1904], ["N", 0.5, 0.0, 0.1904], ["N", 0.6667, 0.3333, 0.1904], ["N", 0.8333, 0.6667, 0.1904], ["N", 0.8333, 0.1667, 0.1904], ["Ga", 0.0, 0.5, 0.2346], ["Ga", 0.1667, 0.8333, 0.2346], ["Ga", 0.0, 0.0, 0.2346], ["Ga", 0.1667, 0.3333, 0.2346], ["Ga", 0.3333, 0.6667, 0.2346], ["Ga", 0.3333, 0.1667, 0.2346], ["Ga", 0.5, 0.5, 0.2346], ["Ga", 0.6667, 0.8333, 0.2346], ["Ga", 0.5, 0.0, 0.2346], ["Ga", 0.6667, 0.3333, 0.2346], ["Ga", 0.8333, 0.6667, 0.2346], ["Ga", 0.8333, 0.1667, 0.2346], ["N", 0.1667, 0.6667, 0.249], ["N", 0.3333, 1.0, 0.249], ["N", 0.1667, 0.1667, 0.249], ["N", 0.3333, 0.5, 0.249], ["N", 0.5, 0.8333, 0.249], ["N", 0.5, 0.3333, 0.249], ["N", 0.6667, 0.6667, 0.249], ["N", 0.8333, 1.0, 0.249], ["N", 0.6667, 0.1667, 0.249], ["N", 0.8333, 0.5, 0.249], ["N", 0.0, 0.8333, 0.249], ["N", 1.0, 0.3333, 0.249], ["H", 0.3333, 1.0, 0.272], ["H", 0.1667, 0.1667, 0.272], ["H", 0.3333, 0.5, 0.272], ["H", 0.5, 0.8333, 0.272], ["H", 0.6667, 0.6667, 0.272], ["H", 0.6667, 0.1667, 0.272], ["H", 0.8333, 0.5, 0.272], ["H", 0.0, 0.8333, 0.272], ["H", 1.0, 0.3333, 0.272], ["Sc", 0.4788, 0.3243, 0.7031], ["Zr", 0.1665, 0.5239, 0.7033], ["Zr", 0.5943, 0.6307, 0.8133], ["O", 0.1904, 0.6647, 0.7342], ["Sc", 0.4947, 0.8167, 0.9311], ["O", 0.1916, 0.9342, 0.7306], ["Zr", 0.7662, 0.4827, 0.7669], ["Sc", 0.7813, 0.4796, 0.8626], ["Sc", 0.3969, 0.7523, 0.7577], ["O", 0.288, 0.642, 0.8469], ["O", 0.3472, 0.9062, 0.8533], ["O", 0.5104, 0.01, 0.8035], ["O", 0.8273, 0.1364, 0.6751], ["O", 0.3608, 0.5725, 0.7322], ["O", 0.786, 0.642, 0.8403], ["O", 0.4929, 0.647, 0.9057], ["Zr", 0.8283, 0.515, 0.6988], ["O", 0.9538, 0.6066, 0.7896], ["O", 0.6171, 0.0205, 0.8544], ["O", 0.168, 0.5089, 0.8975], ["O", 0.0483, 0.3853, 0.7943], ["O", 0.0053, 0.0115, 0.6753], ["O", 0.8784, 0.4263, 0.735], ["O", 0.6613, 0.4759, 0.7289], ["Zr", 0.801, 0.9315, 0.759], ["O", 0.6213, 0.4586, 0.7967], ["Sc", 0.3405, 0.5032, 0.8724], ["O", 0.871, 0.1839, 0.8468], ["Sc", 0.5233, 0.1089, 0.7625], ["O", 0.2997, 0.3158, 0.8979], ["O", 0.9702, 0.1252, 0.8962], ["O", 0.078, 0.3378, 0.7319], ["O", 0.9911, 0.9784, 0.9586], ["Sc", 0.3561, 0.001, 0.6988], ["Sc", 0.0973, 0.7534, 0.7575], ["O", 0.1028, 0.9105, 0.7889], ["Sc", 0.1827, 0.517, 0.9421], ["O", 0.6817, 0.986, 0.9091], ["Sc", 0.6446, 0.982, 0.7009], ["O", 0.8348, 0.3364, 0.9042], ["O", 0.1668, 0.8543, 0.9585], ["Sc", 0.0983, 0.5799, 0.8147], ["O", 0.7189, 0.2712, 0.7788], ["Sc", 0.2029, 0.0881, 0.7572], ["O", 0.3342, 0.6433, 0.6761], ["O", 0.6431, 0.8012, 0.8459], ["O", 0.3295, 0.8202, 0.9103], ["Sc", 0.0178, 0.8569, 0.6998], ["O", 0.838, 0.6631, 0.9554], ["O", 0.1519, 0.314, 0.8519], ["Sc", 0.9876, 0.3379, 0.879], ["Sc", 0.0113, 0.8353, 0.9304], ["Sc", 0.476, 0.8371, 0.8313], ["O", 0.4746, 0.4835, 0.8454], ["Sc", 0.3525, 0.3279, 0.9407], ["O", 0.7034, 0.3354, 0.9577], ["Sc", 0.7056, 0.1663, 0.8204], ["O", 0.3738, 0.1334, 0.7848], ["O", 0.505, 0.9933, 0.6739], ["O", 0.6694, 0.3638, 0.6751], ["O", 0.5049, 0.9929, 0.9572], ["O", 0.4763, 0.9356, 0.7356], ["Sc", 0.8997, 0.2832, 0.7576], ["O", 0.3148, 0.1426, 0.8463], ["Sc", 0.266, 0.3929, 0.7582], ["Sc", 0.5117, 0.6559, 0.6985], ["O", 0.0173, 0.6742, 0.9053], ["Sc", 0.481, 0.1106, 0.8654], ["O", 0.0148, 0.5066, 0.9595], ["Zr", 0.0314, 0.2102, 0.8158], ["O", 0.173, 0.9969, 0.9045], ["O", 0.405, 0.4736, 0.7906], ["O", 0.6659, 0.818, 0.9563], ["Zr", 0.6653, 0.6507, 0.9245], ["O", 0.8627, 0.6873, 0.6742], ["O", 0.3445, 0.1626, 0.9592], ["O", 0.8242, 0.1489, 0.9583], ["O", 0.6414, 0.8287, 0.6745], ["O", 0.0955, 0.7728, 0.84], ["O", 0.6457, 0.284, 0.8451], ["O", 0.8273, 0.8354, 0.9072], ["O", 0.3023, 0.2704, 0.7327], ["Zr", 0.1858, 0.7177, 0.878], ["O", 0.1346, 0.3319, 0.676], ["Zr", 0.9481, 0.8122, 0.8223], ["O", 0.6375, 0.8178, 0.7327], ["Sc", 0.8524, 0.0065, 0.9358], ["O", 0.1721, 0.8578, 0.6749], ["O", 0.984, 0.0059, 0.7357], ["Sc", 0.281, 0.9476, 0.8135], ["O", 0.7947, 0.7851, 0.7894], ["O", 0.5157, 0.7518, 0.7934], ["O", 0.2559, 0.764, 0.7906], ["O", 0.1801, 0.2151, 0.7893], ["O", 0.8105, 0.1046, 0.7312], ["Sc", 0.3363, 0.9968, 0.934], ["Sc", 0.4115, 0.3148, 0.8122], ["O", 0.9786, 0.4923, 0.8524], ["Zr", 0.991, 0.1606, 0.7002], ["O", 0.3547, 0.1625, 0.6749], ["Sc", 0.8584, 0.4998, 0.9323], ["O", 0.4968, 0.495, 0.6765], ["O", 0.1994, 0.3549, 0.9589], ["O", 0.0035, 0.5103, 0.6769], ["O", 0.9283, 0.691, 0.731], ["O", 0.8444, 0.0959, 0.7895], ["O", 0.9848, 0.0037, 0.8419], ["O", 0.4885, 0.1723, 0.7246], ["Sc", 0.6813, 0.1739, 0.9317], ["O", 0.5028, 0.138, 0.9079], ["Zr", 0.1596, 0.1344, 0.8773], ["Zr", 0.7724, 0.9803, 0.8694], ["O", 0.5212, 0.4985, 0.9572], ["O", 0.3502, 0.6732, 0.9605], ["O", 0.7147, 0.5196, 0.9026]]}, "structure_after_r2scan": {"lattice_angstrom": [[9.567, 5.524, 0.0], [-9.567, 5.524, 0.0], [0.0, 0.0, 44.29]], "sites_fractional": [["Ga", 0.9985, 0.5015, 0.634], ["Ga", 0.1669, 0.8365, 0.6337], ["Ga", 0.0, 0.0026, 0.6329], ["Ga", 0.1641, 0.3345, 0.6344], ["Ga", 0.3334, 0.6669, 0.6337], ["Ga", 0.3336, 0.1659, 0.6339], ["Ga", 0.4983, 0.4981, 0.6342], ["Ga", 0.664, 0.8338, 0.6331], ["Ga", 0.499, 0.9998, 0.6325], ["Ga", 0.6644, 0.3357, 0.634], ["Ga", 0.835, 0.6714, 0.6325], ["Ga", 0.8309, 0.165, 0.6333], ["N", 0.1662, 0.6676, 0.62], ["N", 0.3334, 0.0005, 0.6184], ["N", 0.1675, 0.1698, 0.6197], ["N", 0.3316, 0.4989, 0.6195], ["N", 0.4973, 0.8323, 0.6184], ["N", 0.4986, 0.3339, 0.6189], ["N", 0.6649, 0.6665, 0.6195], ["N", 0.8317, 0.9989, 0.6187], ["N", 0.6666, 0.1694, 0.6196], ["N", 0.8335, 0.5021, 0.6192], ["N", 0.0013, 0.8374, 0.6184], ["N", 0.997, 0.3341, 0.6195], ["Ga", 0.1668, 0.667, 0.5754], ["Ga", 0.3333, 0.0002, 0.5748], ["Ga", 0.1673, 0.1675, 0.5753], ["Ga", 0.3331, 0.4996, 0.5753], ["Ga", 0.4994, 0.833, 0.5747], ["Ga", 0.4998, 0.3335, 0.5751], ["Ga", 0.6662, 0.6664, 0.5752], ["Ga", 0.8331, 0.9996, 0.5748], ["Ga", 0.6668, 0.1674, 0.5752], ["Ga", 0.8335, 0.5, 0.5751], ["Ga", 0.0005, 0.8341, 0.5747], ["Ga", 0.9997, 0.3336, 0.5752], ["N", 0.0, 0.5, 0.5604], ["N", 0.1667, 0.8333, 0.5604], ["N", 0.0, 0.0, 0.5604], ["N", 0.1667, 0.3333, 0.5604], ["N", 0.3333, 0.6667, 0.5604], ["N", 0.3333, 0.1667, 0.5604], ["N", 0.5, 0.5, 0.5604], ["N", 0.6667, 0.8333, 0.5604], ["N", 0.5, 0.0, 0.5604], ["N", 0.6667, 0.3333, 0.5604], ["N", 0.8333, 0.6667, 0.5604], ["N", 0.8333, 0.1667, 0.5604], ["Ga", 0.0, 0.5, 0.5162], ["Ga", 0.1667, 0.8333, 0.5162], ["Ga", 0.0, 0.0, 0.5162], ["Ga", 0.1667, 0.3333, 0.5162], ["Ga", 0.3333, 0.6667, 0.5162], ["Ga", 0.3333, 0.1667, 0.5162], ["Ga", 0.5, 0.5, 0.5162], ["Ga", 0.6667, 0.8333, 0.5162], ["Ga", 0.5, 0.0, 0.5162], ["Ga", 0.6667, 0.3333, 0.5162], ["Ga", 0.8333, 0.6667, 0.5162], ["Ga", 0.8333, 0.1667, 0.5162], ["N", 0.1667, 0.6667, 0.5018], ["N", 0.3333, 1.0, 0.5018], ["N", 0.1667, 0.1667, 0.5018], ["N", 0.3333, 0.5, 0.5018], ["N", 0.5, 0.8333, 0.5018], ["N", 0.5, 0.3333, 0.5018], ["N", 0.6667, 0.6667, 0.5018], ["N", 0.8333, 1.0, 0.5018], ["N", 0.6667, 0.1667, 0.5018], ["N", 0.8333, 0.5, 0.5018], ["N", 0.0, 0.8333, 0.5018], ["N", 1.0, 0.3333, 0.5018], ["Ga", 0.1667, 0.6667, 0.4576], ["Ga", 0.3333, 1.0, 0.4576], ["Ga", 0.1667, 0.1667, 0.4576], ["Ga", 0.3333, 0.5, 0.4576], ["Ga", 0.5, 0.8333, 0.4576], ["Ga", 0.5, 0.3333, 0.4576], ["Ga", 0.6667, 0.6667, 0.4576], ["Ga", 0.8333, 1.0, 0.4576], ["Ga", 0.6667, 0.1667, 0.4576], ["Ga", 0.8333, 0.5, 0.4576], ["Ga", 0.0, 0.8333, 0.4576], ["Ga", 1.0, 0.3333, 0.4576], ["N", 0.0, 0.5, 0.4431], ["N", 0.1667, 0.8333, 0.4431], ["N", 0.0, 0.0, 0.4431], ["N", 0.1667, 0.3333, 0.4431], ["N", 0.3333, 0.6667, 0.4431], ["N", 0.3333, 0.1667, 0.4431], ["N", 0.5, 0.5, 0.4431], ["N", 0.6667, 0.8333, 0.4431], ["N", 0.5, 0.0, 0.4431], ["N", 0.6667, 0.3333, 0.4431], ["N", 0.8333, 0.6667, 0.4431], ["N", 0.8333, 0.1667, 0.4431], ["Ga", 0.0, 0.5, 0.3989], ["Ga", 0.1667, 0.8333, 0.3989], ["Ga", 0.0, 0.0, 0.3989], ["Ga", 0.1667, 0.3333, 0.3989], ["Ga", 0.3333, 0.6667, 0.3989], ["Ga", 0.3333, 0.1667, 0.3989], ["Ga", 0.5, 0.5, 0.3989], ["Ga", 0.6667, 0.8333, 0.3989], ["Ga", 0.5, 0.0, 0.3989], ["Ga", 0.6667, 0.3333, 0.3989], ["Ga", 0.8333, 0.6667, 0.3989], ["Ga", 0.8333, 0.1667, 0.3989], ["N", 0.1667, 0.6667, 0.3845], ["N", 0.3333, 1.0, 0.3845], ["N", 0.1667, 0.1667, 0.3845], ["N", 0.3333, 0.5, 0.3845], ["N", 0.5, 0.8333, 0.3845], ["N", 0.5, 0.3333, 0.3845], ["N", 0.6667, 0.6667, 0.3845], ["N", 0.8333, 1.0, 0.3845], ["N", 0.6667, 0.1667, 0.3845], ["N", 0.8333, 0.5, 0.3845], ["N", 0.0, 0.8333, 0.3845], ["N", 1.0, 0.3333, 0.3845], ["H", 0.3333, 1.0, 0.3615], ["H", 0.1667, 0.1667, 0.3615], ["H", 0.3333, 0.5, 0.3615], ["H", 0.5, 0.8333, 0.3615], ["H", 0.6667, 0.6667, 0.3615], ["H", 0.6667, 0.1667, 0.3615], ["H", 0.8333, 0.5, 0.3615], ["H", 0.0, 0.8333, 0.3615], ["H", 1.0, 0.3333, 0.3615], ["Ga", 0.9993, 0.4998, 0.0012], ["Ga", 0.1652, 0.8321, 0.9995], ["Ga", 0.0004, 0.9969, 0.9997], ["Ga", 0.1688, 0.3334, 0.0008], ["Ga", 0.3373, 0.6686, 0.0022], ["Ga", 0.3343, 0.1632, 0.0009], ["Ga", 0.5039, 0.5011, 0.9998], ["Ga", 0.6669, 0.831, 0.9989], ["Ga", 0.5013, 0.9985, 0.9997], ["Ga", 0.6683, 0.3323, 0.999], ["Ga", 0.8339, 0.6666, 0.9987], ["Ga", 0.8322, 0.1652, 0.9996], ["N", 0.1677, 0.6671, 0.0147], ["N", 0.3342, 0.9971, 0.0145], ["N", 0.1668, 0.1651, 0.0141], ["N", 0.3369, 0.5, 0.015], ["N", 0.5043, 0.835, 0.0147], ["N", 0.5018, 0.3327, 0.014], ["N", 0.6688, 0.6667, 0.014], ["N", 0.8331, 0.9981, 0.014], ["N", 0.6662, 0.1657, 0.0144], ["N", 0.8329, 0.5006, 0.0142], ["N", 0.9988, 0.8305, 0.0146], ["N", 0.0005, 0.3318, 0.0142], ["Ga", 0.1667, 0.6673, 0.0587], ["Ga", 0.3336, 0.9993, 0.0585], ["Ga", 0.1664, 0.1662, 0.0585], ["Ga", 0.3342, 0.4999, 0.0588], ["Ga", 0.5014, 0.8343, 0.0587], ["Ga", 0.5007, 0.3335, 0.0582], ["Ga", 0.6673, 0.667, 0.0582], ["Ga", 0.8331, 0.9996, 0.0581], ["Ga", 0.6665, 0.1666, 0.0583], ["Ga", 0.8329, 0.5004, 0.0583], ["Ga", 0.9996, 0.8326, 0.0584], ["Ga", 0.9998, 0.3328, 0.0585], ["N", 0.0, 0.5, 0.0731], ["N", 0.1667, 0.8333, 0.0731], ["N", 0.0, 0.0, 0.0731], ["N", 0.1667, 0.3333, 0.0731], ["N", 0.3333, 0.6667, 0.0731], ["N", 0.3333, 0.1667, 0.0731], ["N", 0.5, 0.5, 0.0731], ["N", 0.6667, 0.8333, 0.0731], ["N", 0.5, 0.0, 0.0731], ["N", 0.6667, 0.3333, 0.0731], ["N", 0.8333, 0.6667, 0.0731], ["N", 0.8333, 0.1667, 0.0731], ["Ga", 0.0, 0.5, 0.1173], ["Ga", 0.1667, 0.8333, 0.1173], ["Ga", 0.0, 0.0, 0.1173], ["Ga", 0.1667, 0.3333, 0.1173], ["Ga", 0.3333, 0.6667, 0.1173], ["Ga", 0.3333, 0.1667, 0.1173], ["Ga", 0.5, 0.5, 0.1173], ["Ga", 0.6667, 0.8333, 0.1173], ["Ga", 0.5, 0.0, 0.1173], ["Ga", 0.6667, 0.3333, 0.1173], ["Ga", 0.8333, 0.6667, 0.1173], ["Ga", 0.8333, 0.1667, 0.1173], ["N", 0.1667, 0.6667, 0.1317], ["N", 0.3333, 1.0, 0.1317], ["N", 0.1667, 0.1667, 0.1317], ["N", 0.3333, 0.5, 0.1317], ["N", 0.5, 0.8333, 0.1317], ["N", 0.5, 0.3333, 0.1317], ["N", 0.6667, 0.6667, 0.1317], ["N", 0.8333, 1.0, 0.1317], ["N", 0.6667, 0.1667, 0.1317], ["N", 0.8333, 0.5, 0.1317], ["N", 0.0, 0.8333, 0.1317], ["N", 1.0, 0.3333, 0.1317], ["Ga", 0.1667, 0.6667, 0.1759], ["Ga", 0.3333, 1.0, 0.1759], ["Ga", 0.1667, 0.1667, 0.1759], ["Ga", 0.3333, 0.5, 0.1759], ["Ga", 0.5, 0.8333, 0.1759], ["Ga", 0.5, 0.3333, 0.1759], ["Ga", 0.6667, 0.6667, 0.1759], ["Ga", 0.8333, 1.0, 0.1759], ["Ga", 0.6667, 0.1667, 0.1759], ["Ga", 0.8333, 0.5, 0.1759], ["Ga", 0.0, 0.8333, 0.1759], ["Ga", 1.0, 0.3333, 0.1759], ["N", 0.0, 0.5, 0.1904], ["N", 0.1667, 0.8333, 0.1904], ["N", 0.0, 0.0, 0.1904], ["N", 0.1667, 0.3333, 0.1904], ["N", 0.3333, 0.6667, 0.1904], ["N", 0.3333, 0.1667, 0.1904], ["N", 0.5, 0.5, 0.1904], ["N", 0.6667, 0.8333, 0.1904], ["N", 0.5, 0.0, 0.1904], ["N", 0.6667, 0.3333, 0.1904], ["N", 0.8333, 0.6667, 0.1904], ["N", 0.8333, 0.1667, 0.1904], ["Ga", 0.0, 0.5, 0.2346], ["Ga", 0.1667, 0.8333, 0.2346], ["Ga", 0.0, 0.0, 0.2346], ["Ga", 0.1667, 0.3333, 0.2346], ["Ga", 0.3333, 0.6667, 0.2346], ["Ga", 0.3333, 0.1667, 0.2346], ["Ga", 0.5, 0.5, 0.2346], ["Ga", 0.6667, 0.8333, 0.2346], ["Ga", 0.5, 0.0, 0.2346], ["Ga", 0.6667, 0.3333, 0.2346], ["Ga", 0.8333, 0.6667, 0.2346], ["Ga", 0.8333, 0.1667, 0.2346], ["N", 0.1667, 0.6667, 0.249], ["N", 0.3333, 1.0, 0.249], ["N", 0.1667, 0.1667, 0.249], ["N", 0.3333, 0.5, 0.249], ["N", 0.5, 0.8333, 0.249], ["N", 0.5, 0.3333, 0.249], ["N", 0.6667, 0.6667, 0.249], ["N", 0.8333, 1.0, 0.249], ["N", 0.6667, 0.1667, 0.249], ["N", 0.8333, 0.5, 0.249], ["N", 0.0, 0.8333, 0.249], ["N", 1.0, 0.3333, 0.249], ["H", 0.3333, 1.0, 0.272], ["H", 0.1667, 0.1667, 0.272], ["H", 0.3333, 0.5, 0.272], ["H", 0.5, 0.8333, 0.272], ["H", 0.6667, 0.6667, 0.272], ["H", 0.6667, 0.1667, 0.272], ["H", 0.8333, 0.5, 0.272], ["H", 0.0, 0.8333, 0.272], ["H", 1.0, 0.3333, 0.272], ["Sc", 0.4742, 0.3243, 0.703], ["Zr", 0.1621, 0.5244, 0.7032], ["Zr", 0.5823, 0.6287, 0.8132], ["O", 0.1829, 0.6643, 0.734], ["Sc", 0.4848, 0.8155, 0.9311], ["O", 0.1864, 0.9351, 0.7307], ["Zr", 0.7546, 0.4802, 0.7676], ["Sc", 0.7696, 0.4768, 0.8634], ["Sc", 0.3861, 0.7511, 0.7575], ["O", 0.2737, 0.6397, 0.847], ["O", 0.3349, 0.9047, 0.8535], ["O", 0.4992, 0.0097, 0.804], ["O", 0.8245, 0.1356, 0.6749], ["O", 0.3534, 0.5717, 0.7316], ["O", 0.7735, 0.6376, 0.8402], ["O", 0.4792, 0.6412, 0.9063], ["Zr", 0.8241, 0.5177, 0.6994], ["O", 0.9418, 0.61, 0.7898], ["O", 0.6053, 0.0182, 0.8548], ["O", 0.1546, 0.5048, 0.8974], ["O", 0.0317, 0.3827, 0.7952], ["O", 0.0038, 0.0142, 0.6752], ["O", 0.8703, 0.4273, 0.7358], ["O", 0.6557, 0.4795, 0.729], ["Zr", 0.7932, 0.9308, 0.759], ["O", 0.6077, 0.453, 0.797], ["Sc", 0.3259, 0.4982, 0.8726], ["O", 0.8591, 0.1815, 0.8466], ["Sc", 0.5132, 0.1081, 0.7629], ["O", 0.2875, 0.3118, 0.8979], ["O", 0.9584, 0.1215, 0.8962], ["O", 0.0704, 0.3388, 0.732], ["O", 0.9825, 0.9771, 0.9585], ["Sc", 0.3532, 0.0011, 0.6993], ["Sc", 0.0899, 0.7539, 0.7576], ["O", 0.0921, 0.9097, 0.7887], ["Sc", 0.1757, 0.5188, 0.9418], ["O", 0.6713, 0.9836, 0.9093], ["Sc", 0.6401, 0.9819, 0.7009], ["O", 0.8219, 0.3347, 0.9041], ["O", 0.1579, 0.8517, 0.9585], ["Sc", 0.0848, 0.5793, 0.8152], ["O", 0.709, 0.2698, 0.779], ["Sc", 0.1902, 0.0855, 0.7574], ["O", 0.3302, 0.6439, 0.6759], ["O", 0.6309, 0.7987, 0.8458], ["O", 0.3185, 0.8162, 0.9104], ["Sc", 0.0156, 0.8583, 0.6993], ["O", 0.8301, 0.6614, 0.9557], ["O", 0.1401, 0.311, 0.8521], ["Sc", 0.9745, 0.3357, 0.879], ["Sc", 0.001, 0.8326, 0.9304], ["Sc", 0.4634, 0.835, 0.8314], ["O", 0.4588, 0.4807, 0.8449], ["Sc", 0.3458, 0.3283, 0.9404], ["O", 0.6942, 0.3327, 0.9579], ["Sc", 0.6944, 0.166, 0.8209], ["O", 0.362, 0.1314, 0.7846], ["O", 0.501, 0.9929, 0.6739], ["O", 0.6675, 0.3667, 0.6751], ["O", 0.4959, 0.9915, 0.9572], ["O", 0.4659, 0.9348, 0.7355], ["Sc", 0.8906, 0.2824, 0.7579], ["O", 0.3024, 0.1398, 0.8459], ["Sc", 0.2597, 0.3915, 0.7571], ["Sc", 0.5069, 0.656, 0.6984], ["O", 0.005, 0.6701, 0.9054], ["Sc", 0.47, 0.1085, 0.8655], ["O", 0.0067, 0.505, 0.9595], ["Zr", 0.0205, 0.2083, 0.8159], ["O", 0.1627, 0.9926, 0.9041], ["O", 0.3976, 0.4739, 0.7895], ["O", 0.6574, 0.8164, 0.9564], ["Zr", 0.6545, 0.6491, 0.9249], ["O", 0.8613, 0.6889, 0.6739], ["O", 0.3368, 0.1628, 0.959], ["O", 0.8142, 0.1456, 0.9584], ["O", 0.6375, 0.8282, 0.6744], ["O", 0.0836, 0.7685, 0.8398], ["O", 0.6352, 0.2826, 0.8455], ["O", 0.8175, 0.8325, 0.9075], ["O", 0.293, 0.2661, 0.732], ["Zr", 0.1742, 0.7159, 0.8781], ["O", 0.131, 0.3323, 0.6761], ["Zr", 0.9354, 0.8063, 0.8218], ["O", 0.6287, 0.8191, 0.7326], ["Sc", 0.8432, 0.0042, 0.9356], ["O", 0.1709, 0.8592, 0.6747], ["O", 0.9772, 0.0065, 0.7358], ["Sc", 0.2698, 0.9482, 0.8138], ["O", 0.7822, 0.7812, 0.789], ["O", 0.5021, 0.7496, 0.7937], ["O", 0.2454, 0.7643, 0.7905], ["O", 0.1711, 0.2175, 0.789], ["O", 0.8042, 0.1044, 0.7311], ["Sc", 0.3262, 0.9951, 0.9341], ["Sc", 0.398, 0.3132, 0.812], ["O", 0.9642, 0.4883, 0.8524], ["Zr", 0.9867, 0.1611, 0.7006], ["O", 0.3532, 0.1629, 0.6748], ["Sc", 0.8474, 0.4971, 0.9328], ["O", 0.4934, 0.4958, 0.6763], ["O", 0.1948, 0.3577, 0.9588], ["O", 0.9988, 0.5104, 0.677], ["O", 0.9246, 0.6943, 0.7303], ["O", 0.8363, 0.0941, 0.7893], ["O", 0.9734, 0.0002, 0.8416], ["O", 0.4876, 0.1752, 0.7245], ["Sc", 0.6706, 0.1706, 0.9318], ["O", 0.4925, 0.1344, 0.908], ["Zr", 0.1467, 0.1304, 0.8772], ["Zr", 0.7607, 0.9778, 0.8692], ["O", 0.5143, 0.4975, 0.9575], ["O", 0.3423, 0.6735, 0.9607], ["O", 0.7025, 0.5172, 0.9033]]}, "definitions": "The barrier for holes is the channel's valence edge less the insulator's, and that for electrons is the insulator's conduction edge less the channel's. By our own rule, the glass's valence edge passes over one filled level for every 20 anions, which in oxides usually puts it 0.2 to 0.7 eV under the highest, and with nitrogen can put it further. Its conduction edge passes over up to as many empty levels that are spread over fewer than ten atoms.", "run_times": ["r²SCAN and HSE06 on the channel's crystal (4 atoms): 11 s on 16 vCPUs (Intel Xeon).", "melt, quench and vibrations of the glass with PET-MAD, 6 runs (106 atoms): 1,448 to 1,593 s each on 4 vCPUs (AMD EPYC, Intel Xeon).", "r²SCAN relaxation of the glass in the DFT code, 6 runs (106 atoms): 140 to 406 s each on 16 vCPUs (AMD EPYC, Intel Xeon).", "levels of the glass in the DFT code, once with HSE06 and twice with dielectric-dependent PBE0, 6 runs (106 atoms): 230 to 471 s each on 16 vCPUs (AMD EPYC, Intel Xeon).", "melt and quench of the insulator on the channel with PET-MAD, 10 runs (283 atoms): 619 to 1,428 s each on 16 vCPUs (AMD EPYC, Intel Xeon).", "r²SCAN relaxation of the stack in the DFT code, 10 runs (373 atoms): 286 to 823 s each on 16 vCPUs (AMD EPYC, Intel Xeon)."]}